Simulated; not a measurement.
{"formula": "Ba2AlGe2", "space_group": "C2/m", "property": "relaxed structure and formation energy", "method": {"name": "r²SCAN", "program": "dft", "known_error": "On alloys and other crystals with few anions or none in our tests, it missed measured formation enthalpies by 0.05 eV per atom and volumes by 1.5% on average. Its competing phases and elements may have used any of our builds. Put on one zero, their energies agreed within 0.13 meV per atom in nine of ten, but about one magnetic run in fifty ended in another state."}, "notes": ["A learned potential took the relaxation's first steps, and DFT finished it. No distortion of lower symmetry was looked for, except any that an order of spins or orbitals brings, so the crystal may be unstable against one.", "The hull is built from a list of measured and predicted phases of these elements, in the same method. Most of those were relaxed by a learned potential and then loosely by DFT, which in a few left the potential's cell as it was.", "The states at the Fermi level are averaged over about 0.1 eV.", "A label such as Ba1 counts that element's sites, in the structure's order.", "The formation energy is relative to bcc Ba, fcc Al and diamond Ge."], "values": {"formation_energy_eV_per_atom": -0.581, "energy_above_hull_meV_per_atom": 51, "cohesive_energy_eV_per_atom": 3.67, "band_gap_eV": 0.0, "states_at_fermi_level_per_eV_per_atom": 0.44, "unenhanced_sommerfeld_coefficient_mJ_per_K2_per_mol_of_atoms": 1.03, "density_g_per_cm3": 4.78, "volume_Å3_per_atom": 31.07, "magnetic_order": "none", "dimensions_of_bonding": 3, "is_polar": false, "nearest_neighbours_Å": {"Al–Ge": 2.44, "Ba–Ge": 3.44}, "neighbours": {"Ba1": "6 Ge at 3.44 to 3.67 Å, 7 Ba (1 at 3.54, 4 at 4.38 and 2 at 4.47 Å) and 2 Al at 3.64 Å", "Ba2": "7 Ge at 3.45 to 3.61 Å, 4 Al (2 at 3.55, 1 at 3.59 and 1 at 3.65 Å) and 4 Ba at 4.38 Å", "Al": "3 Ge (1 at 2.44 and 2 at 2.54 Å) and 6 Ba at 3.55 to 3.65 Å", "Ge1": "2 Al at 2.54 Å, 1 Ge at 2.54 Å and 6 Ba at 3.58 to 3.67 Å", "Ge2": "1 Al at 2.44 Å and 7 Ba at 3.44 to 3.61 Å"}, "lowest_mixture_of_other_formulas": [{"formula": "BaAlGe", "space_group": "P6_3/mmc", "share_of_atoms": 0.6, "formation_energy_eV_per_atom": -0.574, "structure_is_by_analogy": true}, {"formula": "BaGe", "space_group": "Cmcm", "share_of_atoms": 0.4, "formation_energy_eV_per_atom": -0.719, "structure_is_from": "the Materials Project"}], "energy_above_that_mixture_meV_per_atom": 51}, "structure": {"cell": {"a": 12.638, "b": 4.378, "c": 11.766, "beta": 107.34}, "sites": [["Ba", "4i", 0.0925, 0, 0.4127], ["Ba", "4i", 0.3025, 0, 0.8576], ["Al", "4i", 0.4264, 0, 0.1807], ["Ge", "4i", 0.0368, 0, 0.9106], ["Ge", "4i", 0.3552, 0, 0.352]], "relaxed_in": "r²SCAN", "before_relaxation": {"source": "a calculated one from the Alexandria database", "space_group": "C2/m", "cell": {"a": 12.674, "b": 4.405, "c": 11.851, "beta": 107.67}, "sites": [["Ba", "4i", 0.0932, 0, 0.4106], ["Ba", "4i", 0.3029, 0, 0.8588], ["Al", "4i", 0.4252, 0, 0.1803], ["Ge", "4i", 0.036, 0, 0.9095], ["Ge", "4i", 0.3552, 0, 0.3534]]}}, "notes_on_the_results": {"notes": ["Another structure of this formula, one from Alexandria in space group Ibam, lies 13 meV per atom below the crystal. That structure has a formation energy of −0.594 eV per atom and 32.2 Å³ per atom, and is listed with 10 atoms in its primitive cell. On its own mesh of k-points, that structure's gap is zero in r²SCAN.", "No moments survive from a start with parallel spins."]}, "run_times": {"relaxation_and_ground_state": ["The learned potential PET-MAD, first guess at the structure, which DFT may not use (10 atoms): 9 s on 4 vCPUs (AMD EPYC).", "r²SCAN single point, 2 runs (10 atoms): 20 s (120 k-points, light settings) and 23 s (36 k-points, spin-polarised) on 4 vCPUs (Intel Xeon).", "r²SCAN single point, 2 runs (10 atoms): 16 s (288 k-points) and 16 s (120 k-points, spin-polarised, light settings) on 16 vCPUs (Intel Xeon).", "r²SCAN relaxation (10 atoms, 120 k-points, 5 steps): 37 s on 16 vCPUs (Intel Xeon).", "r²SCAN single point with band energies (10 atoms, 150 k-points, bands at 218 k-points): 21 s on 16 vCPUs (Intel Xeon).", "Together these used 27 vCPU-minutes."]}}